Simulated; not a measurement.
{"formula": "Ra2CrH6", "space_group": "Fm-3m", "property": "band gap", "method": {"name": "HSE06, without phonons or spin–orbit coupling", "program": "dft", "known_error": "In our tests HSE06 closed several narrow gaps, of up to 0.3 eV, and an optical one of 0.75 eV. A zero can also be false where the real crystal has a lower symmetry."}, "notes": ["The run keeps the crystal's symmetry, so it could miss a gap that needs orbitals or charges to order.", "The remaining notes are on the crystal's structure and ground state.", "Nearly all the compounds of Ra from which the hull is built are copies of like elements' compounds, so a missing competing phase is likelier than usual.", "r²SCAN can give a metal moments that are too large, or that the real one lacks, and can choose the wrong order."], "values": {"band_gap_eV": 0.0}, "structure": {"cell": {"a": 8.288}, "sites": [["Ra", "8c", 0.25, 0.25, 0.25], ["Cr", "4a", 0, 0, 0], ["H", "24e", 0.2146, 0, 0]], "relaxed_in": "r²SCAN", "starting_structure": "a guess, made by putting other elements into another crystal's structure, with its cell estimated from like compounds, by learned potentials and a fit to DFT's volumes"}, "ground_state": {"method": "r²SCAN", "program": "dft", "energy_above_hull_meV_per_atom": 0, "band_gap_eV": 0.0, "band_gap_with_spin_orbit_eV": 0.0, "magnetic_order": "ferromagnetic"}, "notes_on_the_results": {"notes": ["Neither spin has a gap at the Fermi level in HSE06."]}, "run_times": {"this_property": ["HSE06 single point with band energies (9 atoms, 5×5×5 k-mesh, bands at 5 k-points, spin-polarised): 62 s on 16 vCPUs (Intel Xeon).", "PBEsol+U single point, 6 runs (9 atoms, 16 k-points, spin-polarised): 5 to 9 s each on 4 vCPUs (Intel Xeon), summing to 43 s.", "PBEsol+U search for the lowest filling of the orbitals (9 atoms, 16 k-points, spin-polarised, light settings): 34 s on 4 vCPUs (Intel Xeon).", "HSE06 single point (9 atoms, 5×5×5 k-mesh, spin-polarised): 27 s on 16 vCPUs (Intel Xeon).", "Together these used 29 vCPU-minutes."]}}